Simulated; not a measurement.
{"formula": "CsCuAsO4", "space_group": "C2/m", "property": "magnetic ground state among collinear orders", "method": {"name": "r²SCAN+U (U = 3 eV on Cu)", "program": "dft", "known_error": "It can choose the wrong order, or give one to a crystal that really has none, and on three antiferromagnets of divalent Cu in our tests, r²SCAN with a U made the strongest coupling 1.3 to 1.9 times the measured one. Its competing phases and elements may have used any of our builds. Put on one zero, their energies agreed within 0.13 meV per atom in nine of ten, but about one magnetic run in fifty ended in another state."}, "notes": ["The moments are spins alone, and a site's is that within a sphere whose radius is about 0.4 of its atom's shortest bond.", "A label such as O3 counts that element's sites, in the structure's order.", "In our tests on ten oxides and oxychlorides of divalent Cu, the gap in r²SCAN with a U missed measured ones by 0.4 eV on average, and was from 1.0 too narrow to 0.4 too wide."], "caution": "Some of these results are doubtful; see the notes after them.", "values": {"magnetic_order": "antiferromagnetic", "kind_of_order_is_decided_in_this_method": true, "net_moment_μB_per_formula_unit": 0.0, "site_moments_μB": {"Cu": [0.69, -0.69], "O3": [0.06, -0.06]}, "list_of_orders": [{"order": "the ground state's order (spins opposed in all of the Cu–Cu pairs at 3.49 Å, all at 3.59 Å and none at 10.00 Å)", "energy_meV_per_magnetic_atom": -29}, {"order": "spins opposed in all of the Cu–Cu pairs at 3.49 Å, all at 3.59 Å and all at 10.00 Å", "energy_meV_per_magnetic_atom": -29}, {"order": "spins opposed in all of the Cu–Cu pairs at 3.49 Å, all at 3.59 Å and half at 10.00 Å", "energy_meV_per_magnetic_atom": -29}, {"order": "spins opposed in none of the Cu–Cu pairs at 3.49 Å, all at 3.59 Å and half at 10.00 Å", "energy_meV_per_magnetic_atom": -28}, {"order": "parallel spins", "energy_meV_per_magnetic_atom": 0}]}, "structure": {"cell": {"a": 6.961, "b": 7.192, "c": 10.387, "beta": 106.29}, "sites": [["Cs", "4i", 0.1731, 0, 0.3508], ["Cu", "4e", 0.25, 0.25, 0], ["As", "4i", 0.4101, 0, 0.8077], ["O", "4i", 0.2679, 0, 0.6508], ["O", "4i", 0.2759, 0, 0.9261], ["O", "8j", 0.0524, 0.3038, 0.8362]], "relaxed_in": "r²SCAN+U (U = 3 eV on Cu)", "starting_structure": "a guess, made by putting other elements into another crystal's structure, and relaxing or resizing it with learned potentials"}, "ground_state": {"method": "r²SCAN+U", "program": "dft", "energy_above_hull_meV_per_atom": 0}, "notes_on_the_results": {"notes": ["By their coarse meshes of k-points, the list's energies can be several meV off.", "The crystal's relaxation began in space group C2/c with 28 atoms in the primitive cell, and ended within 0.03 Å of the higher symmetry of space group C2/m.", "Spins are opposed in all of the Cu–Cu pairs at 3.48 Å and in all at 3.60 Å.", "This is the lowest state found from 14 collinear starts. The list's distances and energies, per Cu, are from rougher runs with fewer k-points, on the structure relaxed from parallel spins. With the two compared states relaxed and with the full k-points, this state lies 30 meV per Cu below parallel spins. The list leaves out further states, from −28 up.", "The electrons with a U may settle in several states, and this is the lowest that a search found in this cell."]}}